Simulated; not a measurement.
{"formula": "ZrTiO4", "space_group": "P2_12_12", "property": "relaxed structure and formation energy", "method": {"name": "r²SCAN", "program": "dft", "known_error": "On oxides and halides in our tests, it missed measured formation enthalpies by 0.07 eV per atom and volumes by 1% on average. Its competing phases and elements may have used one too. Put on one zero, their energies agreed within 0.13 meV per atom in nine of ten, but about one magnetic run in fifty ended in another state."}, "notes": ["A learned potential took the relaxation's first steps, and DFT finished it. No distortion of lower symmetry was looked for, except any that an order of spins or orbitals brings, so the crystal may be unstable against one.", "The hull is built from a list of measured and predicted phases of these elements, in the same method. Most of those were relaxed by a learned potential and then loosely by DFT, which in a few left the potential's cell as it was.", "In our tests the cohesive energies of 22 transition metals missed by 0.4 eV per atom on average, and a compound carries its elements' errors in proportion.", "A label such as O1 counts that element's sites, in the structure's order.", "The formation energy is relative to ω-Zr (lower in r²SCAN than its usual form), ω-Ti (lower in r²SCAN than its usual form) and O₂ molecules.", "The relaxed crystal is itself among the listed phases, one from the Materials Project.", "In a wide-gap oxide of Ti, V, Nb, Ta, Mo or W, the gap in r²SCAN is typically 0 to 15% below the measured edge of absorption, by our tests."], "values": {"formation_energy_eV_per_atom": -3.478, "energy_above_hull_meV_per_atom": 56, "cohesive_energy_eV_per_atom": 7.1, "band_gap_eV": 3.16, "gap_is_direct": true, "least_direct_gap_eV": 3.16, "density_g_per_cm3": 4.95, "volume_Å3_per_atom": 11.37, "magnetic_order": "none", "dimensions_of_bonding": 3, "is_polar": false, "nearest_neighbours_Å": {"Ti–O": 1.89, "Zr–O": 2.03}, "neighbours": {"Zr": "6 O (2 at 2.03, 2 at 2.05 and 2 at 2.22 Å) [ZrO₆ octahedron, angles 76 to 102°]", "Ti": "6 O (2 at 1.89, 2 at 2.02 and 2 at 2.06 Å) [TiO₆ octahedron, angles 79 to 109°]", "O1": "2 Zr at 2.03 and 2.05 Å and 1 Ti at 2.06 Å", "O2": "2 Ti at 1.89 and 2.02 Å and 1 Zr at 2.22 Å"}, "shortest_distances_of_other_pairs_Å": {"Zr–Ti": 3.24, "Ti–Ti": 3.57, "Zr–Zr": 3.59}, "lowest_mixture_of_other_formulas": [{"formula": "TiO2", "space_group": "I4_1/amd", "share_of_atoms": 0.5, "formation_energy_eV_per_atom": -3.326, "structure_is_from": "the Materials Project"}, {"formula": "ZrO2", "space_group": "P2_1/c", "share_of_atoms": 0.5, "formation_energy_eV_per_atom": -3.742, "structure_is_from": "the Materials Project"}], "energy_above_that_mixture_meV_per_atom": 56}, "measured": ["Measured on ZrTiO4 (alloy, Pbcn): band gap 3.65 eV (diffuse reflectance at room temperature).", "Measured on ZrTiO4 (orthorhombic, Pbcn): density 5.15 g/cm³ (theoretical density from unit cell).", "Measured on ZrTiO4 (orthorhombic, Pbcn): density 5.06 g/cm³.", "Measured on ZrTiO4 (Pbcn): formation enthalpy -2024.1 kJ/mol (298 K)."], "structure": {"cell": {"a": 4.738, "b": 5.096, "c": 5.648}, "sites": [["Zr", "2a", 0, 0, 0.0769], ["Ti", "2b", 0, 0.5, 0.4305], ["O", "4c", 0.2169, 0.6607, 0.1493], ["O", "4c", 0.2381, 0.1772, 0.375]], "relaxed_in": "r²SCAN", "before_relaxation": {"source": "a calculated one from the Materials Project", "space_group": "P2_12_12", "cell": {"a": 4.743, "b": 5.104, "c": 5.651}, "sites": [["Zr", "2a", 0, 0, 0.078], ["Ti", "2b", 0, 0.5, 0.4289], ["O", "4c", 0.2168, 0.6602, 0.1487], ["O", "4c", 0.2367, 0.1769, 0.3752]]}}, "notes_on_the_results": {"notes": ["Through its 6 O, Zr shares edges with 2 Ti, and corners with 4 Zr (Zr–O–Zr 123°) and 4 Ti. Through its 6 O, Ti shares edges with 2 Zr, and corners with 4 Zr and 4 Ti (Ti–O–Ti 132°).", "Another structure of this formula, one from Alexandria in space group P2/c, lies 52 meV per atom below the crystal. That structure has a formation energy of −3.529 eV per atom and 10.6 Å³ per atom, and is listed with 12 atoms in its primitive cell. On its own mesh of k-points, that structure's gap is 3.5 eV in r²SCAN.", "The TiO₂ in the mixture lies 14 meV per atom below its usual form, which is in space group P4_2/mnm (COD 9001681).", "No moments survive from a start with parallel spins.", "The band gap is direct, at Γ."]}, "run_times": {"relaxation_and_ground_state": ["r²SCAN single point, 2 runs (12 atoms): 8 s (72 k-points, spin-polarised) and 11 s (300 k-points) on 4 vCPUs (AMD EPYC).", "r²SCAN relaxation (12 atoms, 72 k-points, 5 steps): 13 s on 4 vCPUs (AMD EPYC).", "r²SCAN single point with band energies, 2 runs (12 atoms, 72 k-points): 9 s (bands at 4 k-points) and 19 s (bands at 95 k-points) on 4 vCPUs (AMD EPYC).", "Together these used 4.0 vCPU-minutes."]}}